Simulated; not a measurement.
{"formula": "Sc2Pd2Sn", "space_group": "R-3m", "property": "plasma frequency and Fermi velocity", "method": {"name": "r²SCAN", "program": "The DFT code and BoltzTraP2 26.3.1", "known_error": "In our tests on 28 metals, its plasma frequencies missed the measured ones by 13% in the median and were mostly too high, most of all in the magnets Fe and FeSn, at 1.7 and 2.6 times the measured."}, "notes": ["BoltzTraP2 interpolated the bands from 627 irreducible k-points. The sums over the Fermi surface are at 300 K, without spin–orbit coupling. The plasma frequency is Drude's, unscreened. All electrons are taken to have one mean free path λ, which isn't calculated. Correlations that make electrons heavier are left out."], "caution": "The crystal's structure or ground state is in some doubt; see the notes after the results.", "values": {"plasma_frequency_eV": 1.59, "rms_fermi_velocity_1e5_m_per_s": 3.05, "resistivity_times_mean_free_path_1e-16_ohm_m2": 61.6, "lowest_plasma_frequency_eV": 0.94, "highest_plasma_frequency_eV": 1.83, "resistivity_times_mean_free_path_along_best_axis_1e-16_ohm_m2": 46.5, "resistivity_times_mean_free_path_along_worst_axis_1e-16_ohm_m2": 176}, "structure": {"cell": {"a": 4.62, "c": 14.863}, "sites": [["Sc", "6c", 0, 0, 0.2169], ["Pd", "6c", 0, 0, 0.4074], ["Sn", "3a", 0, 0, 0]], "relaxed_in": "r²SCAN", "starting_structure": "a calculated one from the Alexandria database"}, "ground_state": {"method": "r²SCAN", "program": "dft", "energy_above_hull_meV_per_atom": 46, "magnetic_order": "none"}, "notes_on_the_results": {"notes": ["The plasma frequency is 1.83 eV in the ab plane and 0.94 along c, with a root mean square of 1.59. On their own k-mesh, these sums have 0.19 states per eV and atom at the Fermi level.", "The resistivity times λ is 46.5 × 10⁻¹⁶ Ω m² in the ab plane and 176 along c, with a harmonic mean of 61.6.", "The remaining notes are on the crystal's structure and ground state.", "The crystal lies 46 meV per atom above another structure of this formula, one built by analogy with a form of Sc₂Ni₂Sn, in space group P4/mbm."]}, "run_times": {"this_property": ["r²SCAN single point with band energies, 4 runs (5 atoms, 675 k-points): from 22 s (bands at 94 k-points) to 33 s (bands at 320 k-points) on 4 vCPUs (Intel Xeon), summing to 1.7 min.", "r²SCAN single point with band energies (5 atoms, 675 k-points, bands at 627 k-points): 9 s on 16 vCPUs (Intel Xeon).", "BoltzTraP2, band interpolation and Boltzmann transport, 3 runs (5 atoms, 5 bands): from 3 s (94 irreducible k-points) to 5 s (627 irreducible k-points) on 4 vCPUs (Intel Xeon), summing to 11 s.", "Together these used 10 vCPU-minutes."]}}